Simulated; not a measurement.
{"formula": "Sr2MgAs2", "space_group": "Ibam", "property": "orbital make-up of the electronic states", "method": {"name": "r²SCAN+rVV10, with Löwdin's projections of the states", "program": "our DFT code", "known_error": "In our tests on 61 crystals, our DFT code and VASP agreed within 0.05 eV on a centre and 1 point on a share nine times in ten, but another choice of orbitals often changes a share by 10 to 60% of itself, and typically moves a centre by 0.1 eV, or by 0.3 for an early metal's d and 0.7 for a metal's p."}, "notes": ["Our DFT code projects the states on free atoms' orbitals, made orthogonal by Löwdin's method, and our own script averages over energy, so counts and shares are approximate.", "A shell's centre is the mean energy of the middle 80% of its filled states, over all its element's atoms, and its marks are the means around their 10% and 90% points. Its count includes its share of the bonds, so a formally empty shell has one too.", "Energies are from the valence-band top, and states are counted down to −17 eV. A shell may have gaps between its marks, so its centre is a mean and needn't be a level. Weight in a distant band can pull a mark far out, and the centre too.", "The shares of the highest filled and the lowest empty state are means over any states that are degenerate with them. Those within 0.3 eV can differ, since a flatter band nearby can outweigh that state.", "The rest of the states lies in shells that aren't named, such as most elements' outer s, or in no orbital, as between the atoms. Most metals' empty p shells aren't projected on, so their neighbours' counts and shares take in part of that weight.", "The empty d shell of Sr is projected on for the shares, and not for the counts.", "The d shell of Sr is wide enough to take in part of the neighbours' states, so its weight in the filled states can be too high.", "The remaining notes are on the crystal's structure and ground state.", "The gap in r²SCAN+rVV10 is typically 20 to 30% too narrow, by our tests."], "structure": {"cell": {"a": 6.97, "b": 12.662, "c": 6.384}, "sites": [["Sr", "8j", 0.1719, 0.3568, 0], ["Mg", "4a", 0, 0, 0.25], ["As", "8j", 0.2238, 0.1126, 0]], "relaxed_in": "r²SCAN+rVV10", "starting_structure": "a calculated one from the Alexandria database"}, "values": {"filled_shells": {"As 4s": {"electrons_per_atom": 1.8, "centre_eV": -9.58, "lower_mark_eV": -10.0, "upper_mark_eV": -8.5}, "As 4p": {"electrons_per_atom": 5.0, "centre_eV": -1.42, "lower_mark_eV": -3.0, "upper_mark_eV": -0.5}}, "shares_within_0.3_eV_of_the_valence_band_top_percent": {"As 4p": 86, "Sr 4d": 11, "the rest": 3}, "shares_within_0.3_eV_of_the_conduction_band_bottom_percent": {"Sr 4d": 88, "As 4p": 4, "the rest": 8}, "shares_of_the_highest_filled_state_percent": {"As 4p": 94, "Sr 4d": 3, "the rest": 3}, "shares_of_the_lowest_empty_state_percent": {"Sr 4d": 94, "As 4p": 2, "the rest": 4}}, "ground_state": {"method": "r²SCAN+rVV10", "program": "our DFT code", "energy_above_hull_meV_per_atom": 26, "magnetic_order": "none"}, "notes_on_the_results": {"notes": ["The remaining notes are on the crystal's structure and ground state.", "The crystal lies 26 meV per atom above another structure of this formula, one from OQMD in space group Cmc2_1."]}, "run_times": {"this_property": ["Our DFT code, r²SCAN+rVV10 single point with density of states, 2 runs (10 atoms, 5×5×5 k-mesh, 10×10×10 k-mesh for the density of states): 26 to 27 s each on 16 vCPUs (AMD EPYC).", "Of these, the runs added for the analysis of the shells (methods run: r²SCAN+rVV10) used 7.2 vCPU-minutes.", "Of these, the runs added for the analysis of the band edges (methods run: r²SCAN+rVV10) used 6.9 vCPU-minutes.", "A calculation may also rest on runs that weren't added for it."]}}